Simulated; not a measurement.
{"formula": "Ga3Sn(BO3)4", "space_group": "R32", "property": "refractive index and optical absorption", "method": {"name": "r²SCAN by independent particles, moved to HSE06's gap, without excitons, local fields, phonons or spin–orbit coupling", "program": "dft", "known_error": "We have no test on magnets, and in our tests on 54 other crystals with direct gaps over 1.2 eV, it missed the refractive index measured below the gap by 3% on average."}, "notes": ["The onsets share the error of HSE06's gap. We have no test on such magnets, and in our tests on 44 magnetic insulators of 3d metals HSE06 missed the measured gap by 0.7 eV on average.", "The remaining notes are on the crystal's structure and ground state.", "A non-collinear magnetic order, of which none was calculated, may be lower.", "r²SCAN can choose the wrong magnetic order, or give one to a crystal that really has none."], "caution": "Some of these results are doubtful; see the notes after them.", "structure": {"cell": {"a": 9.467, "c": 7.398}, "sites": [["Ga", "9d", 0.552, 0, 0], ["Sn", "3a", 0, 0, 0], ["B", "3b", 0, 0, 0.5], ["B", "9e", 0.4482, 0, 0.5], ["O", "9e", 0.5925, 0, 0.5], ["O", "9e", 0.8545, 0, 0.5], ["O", "18f", 0.0275, 0.2137, 0.1817]], "relaxed_in": "r²SCAN", "starting_structure": "a calculated one from the Alexandria database"}, "values": {"refractive_index_at_long_wavelengths": 2.17, "electronic_permittivity": 4.73, "refractive_index_at_589_nm": 1.67, "refractive_index_at_589_nm_by_polarisation": {"across c": 1.64, "along c": 1.74}, "birefringence_at_long_wavelengths": 0.276, "birefringence_at_589_nm": 0.092, "abbe_number": null, "onset_of_direct_absorption_at_1_per_μm_eV": 1.34, "onset_above_band_gap_eV": 0.48, "onset_of_direct_absorption_at_10_per_μm_eV": 1.34, "direct_absorption_at_589_nm_per_μm": 0, "efficiency_of_an_ideal_solar_cell_0.5_μm_thick_by_direct_absorption_percent": 8.5}, "ground_state": {"method": "r²SCAN", "program": "dft", "energy_above_hull_meV_per_atom": 75, "magnetic_order": "antiferromagnetic"}, "notes_on_the_results": {"notes": ["Every transition is moved up by 0.76 eV, which makes the least direct gap 1.34 eV, as in HSE06. The band gap in HSE06 is 0.87 eV, and without phonons nothing is absorbed between the two.", "The transition across r²SCAN's least direct gap is weak: its Kane energy 2|p|²/m is 0.27 eV, as a mean over polarisations (0.38 across c and 0.04 along c). No transition at that point up to 3.0 eV higher has a mean Kane energy of 1 eV. But absorption is strong just above that gap, so the transition across the least direct gap doesn't describe the edge.", "Up to 8 eV, the mean ε₂, smoothed by 0.1 eV, has peaks of 0.79 at 4.1 eV, 2.9 at 5.4 eV and 1.3 at 6.2 eV.", "The mean index rises by 0.3595 from 656 to 486 nm, for an Abbe number of 1.9, which doesn't count, since the crystal absorbs at or near those wavelengths.", "Sunlight (AM1.5G) offers 52.1 mA/cm² above the band gap of 0.87 eV, of which a film 500 nm thick on a mirror, with no reflection at its front, absorbs 16.8 by direct transitions. With only the radiative loss of a perfect absorber with that gap, a film's efficiency would be 8.5%. With so indirect a gap a real film also absorbs with a phonon's help, as silicon does, and could be far more efficient. That is as uncertain as the absorption near the edge.", "The shift exceeds the gap that it corrects, so the strength of the absorption near the edge is uncertain. Where that absorption is strong, the index is uncertain too, even at long wavelengths. In a magnet one shift for all transitions is crude, and those within an ion's own shell, which colour many such crystals, are missing.", "The remaining notes are on the crystal's structure and ground state.", "In r²SCAN, a gap as narrow as this crystal's is often half the real one, or less.", "By the formula's charges, its Sn has a partly filled s shell, so in the real crystal those ions may split into two valences, and have no moments. In our tests the lowest forms of BaBiO₃, SrBiO₃ and BiO₂ had two Bi sites and no moments."]}, "run_times": {"this_property": ["HSE06 single point with band energies (40 atoms, 3×3×3 k-mesh, bands at 3 k-points, spin-polarised): 2.2 min on 16 vCPUs (AMD EPYC).", "r²SCAN single point with independent-particle optics (40 atoms, 320 k-points, 80-point k-mesh for the optics, 232 bands, k·p interpolation between the k-points, spin-polarised): 58 s on 16 vCPUs (AMD EPYC).", "r²SCAN single point with independent-particle optics (40 atoms, 320 k-points, 1 k-point for the optics, 48 empty bands, spin-polarised): 77 s on 16 vCPUs (AMD EPYC).", "Together these used 72 vCPU-minutes."]}}